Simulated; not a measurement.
{"formula": "Ra2La2MnW2O12", "space_group": "R-3m", "property": "band gap", "method": {"name": "HSE06, without phonons or spin–orbit coupling, but for the values that name the coupling", "program": "dft", "known_error": "In our tests on 44 magnetic insulators of 3d metals, HSE06 missed the measured gap, mostly an edge of absorption, by 0.7 eV on average, and was usually too wide."}, "notes": ["Whether the gap is direct is judged in the zone of the magnetic cell, which is twice as large as the crystal's primitive cell and folds its bands.", "Excitations within a partly filled d shell can absorb light far below this gap.", "That is with the moments along c, and is only an estimate, since a magnet's band edges may be other states in the two methods.", "The remaining notes are on the crystal's structure and ground state.", "Nearly all the compounds of Ra from which the hull is built are copies of like elements' compounds, so a missing competing phase is likelier than usual.", "r²SCAN+U can choose the wrong magnetic order, or give one to a crystal that really has none."], "values": {"band_gap_eV": 2.56, "gap_type": "indirect, but nearly direct", "least_direct_gap_eV": 2.57, "band_gap_with_spin_orbit_eV": 2.53, "sizes_of_the_largest_moments_within_atomic_spheres_μB": {"Mn": 4.13}}, "structure": {"cell": {"a": 5.767, "c": 27.847}, "sites": [["Ra", "6c", 0, 0, 0.1331], ["La", "6c", 0, 0, 0.2953], ["Mn", "3a", 0, 0, 0], ["W", "6c", 0, 0, 0.4182], ["O", "18h", 0.1508, 0.8492, 0.6289], ["O", "18h", 0.164, 0.836, 0.4491]], "relaxed_in": "r²SCAN+U (U = 1.7 eV on Mn and 3 eV on W)", "starting_structure": "a guess, made by putting other elements into another crystal's structure, with its cell estimated from like compounds, by learned potentials and a fit to DFT's volumes"}, "ground_state": {"method": "r²SCAN+U", "program": "dft", "energy_above_hull_meV_per_atom": 35, "band_gap_eV": 1.78, "band_gap_with_spin_orbit_eV": 1.75, "magnetic_order": "antiferromagnetic"}, "notes_on_the_results": {"notes": ["The gap with spin–orbit coupling is HSE06's, less the 0.03 eV that the coupling takes from the gap in r²SCAN+U on this structure."]}, "run_times": {"this_property": ["HSE06 single point with band energies (38 atoms, 9 k-points, bands at 3 k-points, spin-polarised): 45 s on 32 vCPUs (AMD EPYC)."]}}